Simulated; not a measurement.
{"formula": "CsSr2Nb3O10", "space_group": "P4/mmm", "property": "Seebeck coefficient against doping and temperature", "of": {"carriers": "electrons"}, "method": {"name": "Boltzmann equation at a constant relaxation time, on r²SCAN's bands with spin–orbit coupling", "program": "The DFT code and BoltzTraP2 26.3.1", "known_error": "In our only tests with gaps over 1 eV in r²SCAN, on three oxides and TiCoSb, whose gaps reach 2.2 eV, it fell short of all 14 measured coefficients, typically by a third. Our checks add no k-points between the lines that a note describes, so a value can occasionally be off by several times what they show, above all where many bands cross near an edge, as in a supercell."}, "notes": ["Each mass is that of one parabolic band with as many electrons and the same conductivity or Seebeck coefficient.", "While one sign of carrier conducts, the coefficient depends on how the relaxation time changes with energy, and not on its length. The second set of values has scattering in proportion to the density of states, which in doped crystals missed measurements by more, nearly always falling short, and sometimes had the wrong sign.", "The highest power factor is sought among the dopings of 10¹⁷ to 10²¹ per cm³ that give the coefficient the carriers' own sign, and leave the Fermi level within 0.5 eV of the gap.", "Doping only moves the Fermi level in the static crystal's bands, which is crude at 10²¹ per cm³. Phonon drag and polarons are left out, and whether the crystal can be so doped or so heated isn't calculated.", "The remaining notes are on the crystal's structure and ground state.", "The gap in r²SCAN is typically 20 to 30% too narrow, by our tests."], "caution": "Some of these results are doubtful; see the notes after them.", "structure": {"cell": {"a": 3.944, "c": 15.415}, "sites": [["Cs", "1a", 0, 0, 0], ["Sr", "2g", 0, 0, 0.3562], ["Nb", "1d", 0.5, 0.5, 0.5], ["Nb", "2h", 0.5, 0.5, 0.2178], ["O", "2e", 0, 0.5, 0.5], ["O", "2h", 0.5, 0.5, 0.1036], ["O", "2h", 0.5, 0.5, 0.3736], ["O", "4i", 0, 0.5, 0.2443]], "relaxed_in": "r²SCAN", "starting_structure": "a calculated one from the Materials Project"}, "values": {"net_doping_per_cm3": [1e+18, 1e+19, 1e+20, 1e+21], "seebeck_coefficient_microvolt_per_K": {"300 K": [-433, -235, -58, null], "600 K": [-493, -295, -104, null], "900 K": [-530, -331, -138, null]}, "seebeck_coefficient_with_scattering_by_density_of_states_microvolt_per_K": {"300 K": [-430, -232, -54, null], "600 K": [-488, -290, -97, null], "900 K": [-520, -321, -124, null]}, "seebeck_coefficient_by_axis_microvolt_per_K": {"a": {"300 K": [-433, -235, -58, null], "600 K": [-493, -295, -104, null], "900 K": [-530, -331, -138, null]}, "c": {"300 K": [null, null, null, null], "600 K": [null, null, null, null], "900 K": [null, null, null, null]}}, "conductivity_over_relaxation_time_1e18_per_ohm_m_s": {"300 K": [0.062, 0.62, 5.9, null], "600 K": [0.06, 0.6, 5.8, null], "900 K": [0.058, 0.58, 5.6, null]}, "conductivity_over_relaxation_time_by_axis_1e18_per_ohm_m_s": {"a": {"300 K": [0.093, 0.93, 8.8, null], "600 K": [0.09, 0.9, 8.7, null], "900 K": [0.088, 0.87, 8.4, null]}, "c": {"300 K": [null, null, null, null], "600 K": [null, null, null, null], "900 K": [null, null, null, null]}}, "fermi_level_above_the_conduction_band_bottom_eV": {"300 K": [-0.08, -0.01, 0.12, null], "600 K": [-0.19, -0.07, 0.11, null], "900 K": [-0.32, -0.14, 0.1, null]}, "conductivity_mass_in_electron_masses": {"300 K": [0.45, 0.46, 0.48, null], "600 K": [0.47, 0.47, 0.49, null], "900 K": [0.48, 0.48, 0.5, null]}, "seebeck_mass_in_electron_masses": {"300 K": [0.62, 0.6, 0.42, null], "600 K": [0.5, 0.49, 0.4, null], "900 K": [0.44, 0.44, 0.39, null]}, "highest_power_factor_over_relaxation_time_1e10_W_per_m_K2_s": {"300 K": 3.8, "600 K": 7.4, "900 K": 11}, "doping_at_that_power_factor_per_cm3": {"300 K": 2e+19, "600 K": 4e+19, "900 K": 7e+19}, "seebeck_coefficient_at_that_power_factor_microvolt_per_K": {"300 K": -167, "600 K": -171, "900 K": -169}, "gap_of_these_bands_eV": 1.97}, "ground_state": {"method": "r²SCAN", "program": "dft", "energy_above_hull_meV_per_atom": 0, "magnetic_order": "none"}, "notes_on_the_results": {"notes": ["The bands have a gap of 1.97 eV, against a gap of 1.97 eV without spin–orbit coupling.", "The sums count the calculated bands' states within 1.2 eV of the band edges, with BoltzTraP2's limit on the Fermi function's argument (fd._FD_XMAX) set to 60. For the second set, our script finds the mean squared velocity at each energy in bins of 0.005 meV, on up to eight randomly shifted k-meshes.", "BoltzTraP2 interpolated the bands from 495 k-points that symmetry leaves distinct, and misses further points near the edges by about 1 meV. The crystal's lattice planes lie up to 15.4 Å apart, so each k-point near a band edge was put on a line of 16 across the zone, at right angles to those planes. As a check, the sums were repeated with lines of half as many, and with a Fourier series that is smoother from one line to the next, each time with other random shifts. That changes the given tables of Seebeck coefficients and conductivities by 5% or less, with a coefficient's size taken as at least 86 μV/K and at most 500. Any that it changes by over 5%, or doesn't give, is null, as is an axis's coefficient wherever its conductivity is. So is any mass or power factor that rests on one, or itself changes by over 10%, or whose best doping isn't settled.", "A Seebeck coefficient is also null where the Fermi level would lie over 0.5 eV beyond the gap, which wasn't calculated.", "The values without an axis are for grains of all orientations side by side. It can conduct under 5% as well along c as it does at best, so the coefficient there is of little use."]}, "run_times": {"this_property": ["r²SCAN+SOC single point with band energies, 3 runs (16 atoms, 32 k-points): from 15 s (bands at 30 k-points) to 42 s (bands at 118 k-points) on 16 vCPUs (AMD EPYC), summing to 75 s.", "r²SCAN+SOC single point with band energies, 2 runs (16 atoms, 32 k-points): 46 s (bands at 178 k-points) and 60 s (bands at 179 k-points) on 16 vCPUs (Intel Xeon).", "BoltzTraP2, band interpolation and Boltzmann transport, 3 runs (16 atoms, 13 bands): from 13 s (271 irreducible k-points) to 18 s (495 irreducible k-points) on 4 vCPUs (AMD EPYC), summing to 48 s.", "Together these used 51 vCPU-minutes."]}}